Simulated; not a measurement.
{"formula": "IrO(PO4)", "space_group": "C2/c", "property": "Mössbauer parameters", "of": {"nucleus": "193Ir"}, "method": {"name": "r²SCAN", "program": "dft", "known_error": "These runs use the DFT code's usual PAW data, as the ground state did."}, "notes": ["The hyperfine field rests on the calculated magnetic order, leaves out its orbital and dipolar parts, which can be as large, and isn't given as a value. It has hardly been tested at this nucleus, and may be several times off.", "Spin–orbit coupling is left out, which can move the gradients at and beside Ir. In our tests it moved some heavy elements' by next to nothing, and Bi's in Bi₂Se₃ by over half.", "The gradients are those of the magnetic state, whose order, uneven filling of the orbitals or slight distortion can give a site a gradient or an asymmetry that the structure's symmetry forbids.", "The gradient at Ir depends on how its open d shell is filled, which spin–orbit coupling, left out here, can change. In our tests on four salts of Fe with nearly degenerate d orbitals, the splittings were mostly 1.6 to 3 times too large.", "The remaining notes are on the crystal's structure and ground state.", "Without a U, r²SCAN can turn an insulating oxide or halide with moments into a metal.", "The magnetic orders were compared without spin–orbit coupling, which is strong on Ir, and can change which is lowest.", "r²SCAN can give a metal moments that are too large, or that the real one lacks, and can choose the wrong order."], "caution": "The crystal's structure or ground state is in some doubt; see the notes after the results.", "structure": {"cell": {"a": 6.583, "b": 8.065, "c": 7.004, "beta": 115.72}, "sites": [["Ir", "4a", 0, 0, 0], ["P", "4e", 0, 0.3251, 0.25], ["O", "4e", 0, 0.9208, 0.25], ["O", "8f", 0.1084, 0.2187, 0.1364], ["O", "8f", 0.1818, 0.437, 0.4115]], "relaxed_in": "r²SCAN", "starting_structure": "a calculated one from the Alexandria database"}, "values": {"sites": {"Ir": {"isomer_shift_mm_per_s": -0.54, "quadrupole_splitting_mm_per_s": 2.76, "Vzz_1e21_V_per_m2": 16.7, "asymmetry": 0.66, "Vzz_axis": "at 79° to its shortest bond (to O)", "contact_hyperfine_field_T": null}}}, "ground_state": {"method": "r²SCAN", "program": "dft", "energy_above_hull_meV_per_atom": 7, "magnetic_order": "ferromagnetic"}, "notes_on_the_results": {"notes": ["The parameters are for atoms at rest. Velocities are for the γ ray of 73 keV. The splitting has the sign of eQVzz, for the ground level's tabulated quadrupole moment Q of +751 mb (Stone, IAEA, INDC(NDS)-0833, 2021).", "At Ir the calculation gives a contact hyperfine field of −23.8 T, counted as positive along the crystal's net spin moment.", "By Löwdin's projections in the DFT code, Ir's d orbitals hold 6.73 electrons, and dxy + dx²−y² − (dxz + dyz)/2 − dz² is +0.02, with z along the axis of Vzz. These counts move charge from anions to cations, so they compare only between sites with like neighbours, and to about 0.03 electron. A positive imbalance makes Vzz more positive, but uneven p orbitals, which aren't counted, often outweigh it.", "The isomer shift is against Ir metal, from the density at the nucleus by a straight line that is fitted to the measured shifts of 7 sites. So few sites make the known error itself unsure, and five of them are complex ions, which we calculated in salts of our own choice.", "The remaining notes are on the crystal's structure and ground state.", "By the formula's charges, its Ir has four 5d electrons, and in an octahedron spin–orbit coupling usually leaves such an ion with no moment (J = 0). So the real crystal may well have no moments on Ir, and no order of them. In our tests K₂OsBr₆ and Ba₂YIrO₆ kept their moments even with the coupling, though both are really non-magnetic (Warzanowski et al., doi:10.1103/PhysRevB.108.125120, 2023; and Hammerath et al., arXiv:1707.06027, 2017)."]}, "run_times": {"this_property": ["r²SCAN single point with electric field gradients (14 atoms, 1,152 k-points, spin-polarised): 45 s on 16 vCPUs (Intel Xeon).", "r²SCAN single point with electric field gradients on a coarser k-mesh as a check (14 atoms, 528 k-points, spin-polarised): 3.2 min on 4 vCPUs (Intel Xeon).", "r²SCAN single point (14 atoms, 588 k-points, spin-polarised): 47 s on 16 vCPUs (AMD EPYC).", "Together these used 37 vCPU-minutes."]}}